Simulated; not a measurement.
{"formula": "In2Al", "space_group": "I4/mcm", "property": "Bader charges", "method": {"name": "r²SCAN, with Bader's analysis of the density", "program": "our DFT code", "known_error": "In our tests on over 100 crystals, our DFT code's and VASP's mean charges of an element differed by 0.01 e in the median, and by about 0.3 e at most, in perchlorates, where our DFT code's match a calculation with all the electrons."}, "notes": ["A Bader charge is not an oxidation state: in a salt it's usually smaller, and in an alloy it also counts how the atoms share the space.", "Our own script averages the atoms' charges, and gives any maximum of the density on a bond between two like atoms of a non-metal or metalloid to those atoms.", "Electrons between the atoms, as in an electride, count as an atom's unless the density has a maximum there."], "values": {"mean_charges_e": {"In": -0.07, "Al": 0.15}, "mean_basin_volumes_Å3": {"In": 26.0, "Al": 18.1}}, "structure": {"cell": {"a": 7.082, "c": 5.586}, "sites": [["In", "8h", 0.155, 0.655, 0], ["Al", "4a", 0, 0, 0.25]], "relaxed_in": "r²SCAN", "starting_structure": "a calculated one from the Alexandria database"}, "ground_state": {"method": "r²SCAN", "program": "our DFT code", "energy_above_hull_meV_per_atom": 96, "magnetic_order": "none"}, "run_times": {"this_property": ["Our DFT code, r²SCAN single point with Bader charges (6 atoms, 9×9×9 k-mesh): 24 s on 4 vCPUs (Intel Xeon)."]}}